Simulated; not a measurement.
{"formula": "ZrCuGeP", "space_group": "P4/nmm", "property": "Bader charges", "method": {"name": "r²SCAN, with Bader's analysis of the density", "program": "our DFT code", "known_error": "In our tests on over 100 crystals, our DFT code's and VASP's mean charges of an element differed by 0.01 e in the median, and by about 0.3 e at most, in perchlorates, where our DFT code's match a calculation with all the electrons."}, "notes": ["A Bader charge is not an oxidation state: in a salt it's usually smaller, and in an alloy it also counts how the atoms share the space.", "Our own script averages the atoms' charges, and gives any maximum of the density on a bond between two like atoms of a non-metal or metalloid to those atoms.", "Electrons between the atoms, as in an electride, count as an atom's unless the density has a maximum there."], "structure": {"origin_choice": 2, "cell": {"a": 3.636, "c": 9.502}, "sites": [["Zr", "2c", 0.25, 0.25, 0.2665], ["Cu", "2a", 0.75, 0.25, 0], ["Ge", "2b", 0.75, 0.25, 0.5], ["P", "2c", 0.25, 0.25, 0.8331]], "relaxed_in": "r²SCAN", "starting_structure": "a calculated one from the Alexandria database"}, "values": {"mean_charges_e": {"Zr": 1.65, "Cu": 0.16, "Ge": -0.59, "P": -1.22}, "mean_basin_volumes_Å3": {"Zr": 13.7, "Cu": 11.4, "Ge": 18.7, "P": 19.1}}, "ground_state": {"method": "r²SCAN", "program": "our DFT code", "energy_above_hull_meV_per_atom": 22, "magnetic_order": "none"}, "run_times": {"this_property": ["Our DFT code, r²SCAN single point with Bader charges (8 atoms, 726 k-points): 22 s on 4 vCPUs (AMD EPYC)."]}}